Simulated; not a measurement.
{"formula": "Sc2Ge2O7", "space_group": "C2/m", "property": "relaxed structure and formation energy", "method": {"name": "r²SCAN", "program": "dft", "known_error": "On oxides and halides in our tests, it missed measured formation enthalpies by 0.07 eV per atom and volumes by 1% on average. Its competing phases and elements may have used one too. Put on one zero, their energies agreed within 0.13 meV per atom in nine of ten, but about one magnetic run in fifty ended in another state."}, "notes": ["A learned potential took the relaxation's first steps, and DFT finished it. No distortion of lower symmetry was looked for, except any that an order of spins or orbitals brings, so the crystal may be unstable against one.", "The hull is built from a list of measured and predicted phases of these elements, in the same method. Most of those were relaxed by a learned potential and then loosely by DFT, which in a few left the potential's cell as it was.", "In our tests the cohesive energies of 22 transition metals missed by 0.4 eV per atom on average, and a compound carries its elements' errors in proportion.", "A label such as O1 counts that element's sites, in the structure's order.", "The formation energy is relative to hcp Sc (ferromagnetic in r²SCAN, unlike the real metal; the moments lower that metal by about 40 meV per Sc atom), diamond Ge and O₂ molecules.", "The gap in r²SCAN is typically 20 to 30% too narrow, by our tests."], "structure": {"cell": {"a": 6.569, "b": 8.696, "c": 4.921, "beta": 102.68}, "sites": [["Sc", "4g", 0, 0.3093, 0], ["Ge", "4i", 0.2369, 0, 0.4039], ["O", "2c", 0, 0, 0.5], ["O", "4i", 0.4128, 0, 0.7296], ["O", "8j", 0.2382, 0.1669, 0.2046]], "relaxed_in": "r²SCAN", "before_relaxation": {"source": "a calculated one from the Open Quantum Materials Database", "space_group": "C2/m", "cell": {"a": 6.555, "b": 8.665, "c": 4.919, "beta": 102.34}, "sites": [["Sc", "4g", 0, 0.3071, 0], ["Ge", "4i", 0.2392, 0, 0.4054], ["O", "2c", 0, 0, 0.5], ["O", "4i", 0.415, 0, 0.7324], ["O", "8j", 0.2405, 0.1696, 0.2078]]}}, "values": {"formation_energy_eV_per_atom": -2.761, "energy_above_hull_meV_per_atom": 11, "cohesive_energy_eV_per_atom": 6.01, "band_gap_eV": 5.07, "gap_is_direct": false, "least_direct_gap_eV": 5.17, "density_g_per_cm3": 4.2, "volume_Å3_per_atom": 12.47, "magnetic_order": "none", "dimensions_of_bonding": 3, "is_polar": false, "nearest_neighbours_Å": {"Ge–O": 1.72, "Sc–O": 2.07}, "neighbours": {"Sc": "6 O (2 at 2.07, 2 at 2.12 and 2 at 2.18 Å)", "Ge": "5 O (4 at 1.72 to 1.76 and 1 at 2.53 Å) [GeO₄ tetrahedron, angles 102 to 115°]", "O1": "2 Ge at 1.72 Å (180° apart)", "O2": "2 Ge at 1.76 and 2.53 Å and 2 Sc at 2.12 Å", "O3": "1 Ge at 1.75 Å and 2 Sc at 2.07 and 2.18 Å"}, "shortest_distances_of_other_pairs_Å": {"Sc–Sc": 3.32, "Sc–Ge": 3.35, "Ge–Ge": 3.38}, "lowest_mixture_of_other_formulas": [{"formula": "Sc2GeO5", "space_group": "C2/c", "share_of_atoms": 0.727, "formation_energy_eV_per_atom": -3.118, "structure_is_from": "the Materials Project"}, {"formula": "GeO2", "space_group": "P4_2/mnm", "share_of_atoms": 0.273, "formation_energy_eV_per_atom": -1.818, "structure_is_from": "the Materials Project"}], "energy_above_that_mixture_meV_per_atom": 3}, "notes_on_the_results": {"notes": ["Through its 6 O, Sc shares edges with 3 Sc and 2 Ge, and corners with 4 Ge. Through its 5 O, Ge shares edges with 2 Sc and 1 Ge, and corners with 4 Sc and 1 Ge (Ge–O–Ge 180°).", "The crystal lies 11 meV per atom above another structure of this formula, one from the Materials Project in space group Fd-3m. That structure has a formation energy of −2.771 eV per atom and 10.1 Å³ per atom, and is listed with 22 atoms in its primitive cell. On its own mesh of k-points, that structure's gap is 4.3 eV in r²SCAN.", "The relaxed crystal is itself among the listed phases, one built by analogy with a form of Sc₂Si₂O₇.", "No moments survive from a start with parallel spins.", "The band gap is indirect, from a point near k = (0.2, 0, 0.14) to the zone-boundary point k = (0, 1, 0). The least direct gap lies at the zone-boundary point k = (0, 1, 0). Here k is in the reciprocal axes of the conventional cell."]}, "run_times": {"relaxation_and_ground_state": ["r²SCAN single point, 2 runs (11 atoms): 6 s (80 k-points, spin-polarised) and 10 s (270 k-points) on 4 vCPUs (AMD EPYC).", "r²SCAN relaxation (11 atoms, 80 k-points, 4 steps): 6 s on 4 vCPUs (AMD EPYC).", "r²SCAN single point with band energies (11 atoms, 80 k-points, bands at 147 k-points): 7 s on 16 vCPUs (AMD EPYC).", "r²SCAN single point with band energies (11 atoms, 80 k-points, bands at 31 k-points): 7 s on 4 vCPUs (AMD EPYC).", "Together these used 3.8 vCPU-minutes."]}}